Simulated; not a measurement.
{"formula": "Ti2Ta2Nb3", "space_group": "C2/m", "property": "plasma frequency and Fermi velocity", "method": {"name": "r²SCAN", "program": "The DFT code and BoltzTraP2 26.3.1", "known_error": "In our tests on 28 metals, its plasma frequencies missed the measured ones by 13% in the median and were mostly too high, most of all in the magnets Fe and FeSn, at 1.7 and 2.6 times the measured."}, "notes": ["BoltzTraP2 interpolated the bands from 11049 irreducible k-points. The sums over the Fermi surface are at 300 K, without spin–orbit coupling. The plasma frequency is Drude's, unscreened. All electrons are taken to have one mean free path λ, which isn't calculated. Correlations that make electrons heavier are left out."], "structure": {"cell": {"a": 10.169, "b": 3.309, "c": 7.498, "beta": 99.82}, "sites": [["Ti", "4i", 0.4328, 0, 0.2862], ["Ta", "4i", 0.2889, 0, 0.8613], ["Nb", "2a", 0, 0, 0], ["Nb", "4i", 0.1513, 0, 0.4315]], "relaxed_in": "r²SCAN", "starting_structure": "a calculated one from the Alexandria database"}, "values": {"plasma_frequency_eV": 5.05, "rms_fermi_velocity_1e5_m_per_s": 3.29, "resistivity_times_mean_free_path_1e-16_ohm_m2": 6.87, "lowest_plasma_frequency_eV": 4.29, "highest_plasma_frequency_eV": 6.04, "resistivity_times_mean_free_path_along_best_axis_1e-16_ohm_m2": 4.71, "resistivity_times_mean_free_path_along_worst_axis_1e-16_ohm_m2": 9.58}, "ground_state": {"method": "r²SCAN", "program": "dft", "energy_above_hull_meV_per_atom": 54, "magnetic_order": "none"}, "notes_on_the_results": {"notes": ["The plasma frequency is 6.04 eV along b, 4.64 at 13° from c and 4.29 at 13° from the normal to the bc plane, with a root mean square of 5.05. On their own k-mesh, these sums have 1.60 states per eV and atom at the Fermi level.", "The resistivity times λ is 4.71 × 10⁻¹⁶ Ω m² along b, 8.35 at 8° from c and 9.58 at 8° from the normal to the bc plane, with a harmonic mean of 6.87."]}, "run_times": {"this_property": ["r²SCAN single point with band energies, 16 runs (7 atoms, 384 k-points): from 8 s (bands at 482 k-points) to 23 s (bands at 1,798 k-points) on 16 vCPUs (AMD EPYC), summing to 4.5 min.", "BoltzTraP2, band interpolation and Boltzmann transport, 3 runs (7 atoms): from 5 s (11 bands, 482 irreducible k-points) to 10 s (11 bands, 1,234 irreducible k-points) on 4 vCPUs (AMD EPYC), summing to 21 s.", "BoltzTraP2, band interpolation and Boltzmann transport, 2 runs (7 atoms, 11 bands): 35 s (3,596 irreducible k-points) and 6.9 min (11,049 irreducible k-points) on 32 vCPUs (AMD EPYC).", "Together these used 5.2 vCPU-hours."]}}